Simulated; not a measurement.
{"material": "amorphous Be₀.₉Ba₀.₁O₁ on 4H-SiC", "family": "amorphous insulators on GaN and silicon carbide", "design": {"channel": "4H-SiC", "host": "Be", "guest": "Ba", "share": 0.1, "nitrogen": 0}, "what": "one cell of amorphous Be₀.₉Ba₀.₁O₁", "formula": "Ba7Be64O71", "method": "Quenched from the melt with the learned potential PET-MAD, which also gave the vibrations, and relaxed with its cell in r²SCAN (our DFT code). The gap with vibrations is from one snapshot, so its difference from the gap at rest is noisy. A gap is at Γ. It passes over one filled level for every 20 anions, and up to as many empty ones that are spread over fewer than ten atoms. The optical permittivity is from r²SCAN in VASP.", "check_against_measurements": {"summary": "Barriers for holes were compared with 18 photoemission values from three groups, mostly of simple oxides on GaN. A change of insulator within one group's values was 0.63 eV off, against 1.03 eV for predicting no change, but among the metal oxides alone it was hardly better than predicting no change. Barriers for electrons failed the same check (1.6 eV off, no better than no change), and oxynitrides, the interface's own dipole and the other properties are unchecked.", "properties": {"barrier for holes": {"bar": "missed, with an error in a change of 0.63 eV, where 0.5 was allowed and predicting no change gives 1.03", "least_change_taken_as_resolved": "0.65 eV"}}, "failed": {"barrier for electrons": "an error in a change of 1.63 eV, against a bar of 0.50 and 1.60 for predicting no change"}}, "known_limit": "Against 12 measured cases on GaN and SiC, ten of this method's conduction edges were within about 0.8 eV, as often high as low. MgO's was about 3 eV too low, and that of an oxide of Al and Ti 1.5 eV too high. So a change in the barrier for electrons between insulators was no better than predicting none.", "caveats": ["By our own rule, a cell is partly crystallised if its cations' strongest Bragg peak is over half a perfect crystal's. Glassy ones have 0.15 to 0.4 of it, and some lie between.", "The hybrid's gaps of these glasses can miss those of real films by about 2 eV either way. Silica's is 9.9 eV against a measured 8.9 (Afanas'ev and Stesmans, 2000), and MgO's barriers on GaN are 2.3 eV for holes and 0.1 for electrons, against a measured 1.2 and 2.8 (Supardan and colleagues, 2019)."], "quench_ps": 15.0, "partly_crystallised": false, "density_g_cm3": 3.0, "optical_permittivity_zz": 2.72, "gap_ev": {"r2scan": 4.5, "hse06": 5.553, "dielectric_dependent_pbe0": 7.384, "dielectric_dependent_pbe0_with_vibrations": 6.969}, "cations": {"Ba": {"anions_around": 6.857, "median_bond_angstrom": 2.808}, "Be": {"anions_around": 3.484, "median_bond_angstrom": 1.598}}, "largest_force_left_ev_angstrom": 0.059, "structure_from_learned_potential": {"lattice_angstrom": [[11.406, 0.0, 0.0], [0.0, 11.406, 0.0], [0.0, 0.0, 11.406]], "sites_fractional": [["O", 0.3767, 0.9109, 0.1732], ["O", 0.7973, 0.5061, 0.7383], ["O", 0.8972, 0.487, 0.1975], ["Be", 0.3787, 0.7516, 0.8612], ["O", 0.9237, 0.9147, 0.9415], ["O", 0.7556, 0.5025, 0.4912], ["Be", 0.5618, 0.9172, 0.7597], ["Be", 0.8307, 0.5709, 0.4049], ["O", 0.3881, 0.3385, 0.3862], ["O", 0.0479, 0.6858, 0.5999], ["O", 0.6988, 0.6639, 0.8771], ["O", 0.7817, 0.0177, 0.6116], ["Be", 0.6404, 0.0437, 0.1598], ["Be", 0.638, 0.0353, 0.5924], ["Ba", 0.8887, 0.8788, 0.1734], ["O", 0.4601, 0.862, 0.8269], ["Be", 0.7902, 0.646, 0.7669], ["Be", 0.1721, 0.7837, 0.0195], ["Be", 0.241, 0.5604, 0.8286], ["O", 0.1533, 0.7211, 0.3852], ["Be", 0.9075, 0.2399, 0.8282], ["Be", 0.9683, 0.5738, 0.2741], ["Be", 0.7208, 0.2405, 0.9525], ["Be", 0.9112, 0.4325, 0.0592], ["Be", 0.9602, 0.1342, 0.3124], ["Be", 0.254, 0.6334, 0.4048], ["Be", 0.8154, 0.29, 0.4007], ["O", 0.8094, 0.4838, 0.9749], ["Be", 0.9879, 0.649, 0.0754], ["O", 0.2756, 0.2174, 0.2203], ["Be", 0.6171, 0.8418, 0.3317], ["Be", 0.7784, 0.04, 0.7458], ["O", 0.1271, 0.9759, 0.5453], ["O", 0.2011, 0.5462, 0.4897], ["O", 0.657, 0.3208, 0.0702], ["O", 0.0602, 0.7262, 0.9739], ["Be", 0.079, 0.6264, 0.4808], ["O", 0.729, 0.3537, 0.3141], ["Be", 0.8457, 0.1699, 0.1113], ["Be", 0.1214, 0.3965, 0.7555], ["O", 0.759, 0.6841, 0.6327], ["Be", 0.1547, 0.4913, 0.0602], ["O", 0.8877, 0.3021, 0.1037], ["Be", 0.7862, 0.0965, 0.4962], ["Be", 0.3933, 0.9707, 0.3028], ["O", 0.8618, 0.0538, 0.384], ["O", 0.6517, 0.0754, 0.4438], ["O", 0.4664, 0.6391, 0.924], ["O", 0.5111, 0.3102, 0.2203], ["O", 0.5986, 0.1953, 0.8911], ["O", 0.1348, 0.3706, 0.6205], ["O", 0.0257, 0.6704, 0.2044], ["Be", 0.5191, 0.3273, 0.0878], ["O", 0.7951, 0.3012, 0.8543], ["Be", 0.2344, 0.4518, 0.5799], ["Be", 0.6601, 0.2798, 0.2136], ["O", 0.5657, 0.7271, 0.2674], ["O", 0.2612, 0.5314, 0.9808], ["Be", 0.4832, 0.4038, 0.3161], ["Be", 0.3292, 0.7975, 0.1102], ["Be", 0.5232, 0.3408, 0.8888], ["O", 0.6871, 0.8216, 0.4529], ["Ba", 0.5882, 0.7999, 0.0345], ["Ba", 0.2887, 0.8118, 0.6074], ["Be", 0.0954, 0.2372, 0.9283], ["Be", 0.4962, 0.625, 0.429], ["Be", 0.1567, 0.0142, 0.4243], ["O", 0.4711, 0.3067, 0.7669], ["O", 0.5823, 0.0227, 0.0439], ["O", 0.2075, 0.2845, 0.992], ["Ba", 0.9103, 0.8481, 0.5326], ["Be", 0.8713, 0.3529, 0.2308], ["Ba", 0.1414, 0.3542, 0.3717], ["O", 0.0252, 0.5204, 0.0159], ["O", 0.8498, 0.6801, 0.0697], ["O", 0.791, 0.2356, 0.52], ["Be", 0.2992, 0.3836, 0.9414], ["Be", 0.3724, 0.6063, 0.0165], ["O", 0.295, 0.8054, 0.975], ["Be", 0.6374, 0.6064, 0.2612], ["Be", 0.7328, 0.0545, 0.3236], ["O", 0.6133, 0.4517, 0.8948], ["O", 0.4904, 0.9099, 0.3959], ["O", 0.6727, 0.9849, 0.8201], ["O", 0.9688, 0.5703, 0.4076], ["O", 0.27, 0.4139, 0.8052], ["O", 0.5552, 0.9287, 0.622], ["O", 0.2539, 0.9807, 0.3326], ["Be", 0.5632, 0.2104, 0.7597], ["Be", 0.9591, 0.7962, 0.902], ["O", 0.2921, 0.6769, 0.7795], ["Be", 0.3712, 0.3776, 0.7221], ["O", 0.0358, 0.1227, 0.9651], ["O", 0.5322, 0.7022, 0.5325], ["Be", 0.4463, 0.3604, 0.5075], ["Be", 0.6574, 0.2498, 0.5585], ["O", 0.6636, 0.5551, 0.1293], ["O", 0.0382, 0.296, 0.819], ["Be", 0.2252, 0.3049, 0.1279], ["Be", 0.7867, 0.6171, 0.9697], ["Be", 0.763, 0.4313, 0.8469], ["Be", 0.5336, 0.0421, 0.3938], ["Be", 0.7684, 0.5448, 0.6165], ["O", 0.6775, 0.942, 0.2481], ["O", 0.7126, 0.1488, 0.2142], ["Be", 0.6808, 0.4535, 0.0325], ["Ba", 0.024, 0.1682, 0.6086], ["O", 0.3639, 0.4172, 0.5961], ["Be", 0.6678, 0.7205, 0.5418], ["Be", 0.2356, 0.9322, 0.2005], ["Be", 0.6589, 0.0656, 0.9361], ["Be", 0.025, 0.6355, 0.7162], ["Be", 0.402, 0.2292, 0.2884], ["O", 0.1793, 0.4232, 0.1697], ["O", 0.185, 0.808, 0.1587], ["O", 0.9301, 0.2758, 0.3333], ["Be", 0.6582, 0.4307, 0.423], ["O", 0.6085, 0.1601, 0.6476], ["Be", 0.5826, 0.5842, 0.8841], ["O", 0.5821, 0.3481, 0.5071], ["Be", 0.5523, 0.8493, 0.5092], ["O", 0.3775, 0.6519, 0.3687], ["Be", 0.1993, 0.1056, 0.2582], ["O", 0.8921, 0.1052, 0.7898], ["O", 0.9286, 0.687, 0.8139], ["O", 0.4284, 0.3467, 0.9931], ["O", 0.7894, 0.1158, 0.9932], ["O", 0.4504, 0.1019, 0.3115], ["Be", 0.7948, 0.5875, 0.172], ["O", 0.5589, 0.5157, 0.3548], ["O", 0.9487, 0.0958, 0.1746], ["Ba", 0.3672, 0.0634, 0.9887], ["O", 0.0963, 0.1196, 0.3571], ["Be", 0.0549, 0.0859, 0.0914], ["Be", 0.13, 0.7321, 0.2558], ["O", 0.0963, 0.5441, 0.7924], ["O", 0.1693, 0.036, 0.1383], ["Be", 0.436, 0.6925, 0.2544], ["Be", 0.0304, 0.5983, 0.8989], ["O", 0.7734, 0.6355, 0.3006], ["O", 0.3836, 0.6736, 0.1344], ["Be", 0.9158, 0.0521, 0.9198]]}, "structure_after_r2scan": {"lattice_angstrom": [[11.26, -0.049, 0.014], [-0.049, 11.364, 0.046], [0.014, 0.046, 11.566]], "sites_fractional": [["O", 0.3787, 0.9111, 0.1743], ["O", 0.7968, 0.5087, 0.7367], ["O", 0.8958, 0.4804, 0.1886], ["Be", 0.377, 0.7517, 0.8639], ["O", 0.9151, 0.9111, 0.9481], ["O", 0.7548, 0.515, 0.4916], ["Be", 0.5612, 0.9179, 0.7558], ["Be", 0.8343, 0.567, 0.3979], ["O", 0.394, 0.3354, 0.3921], ["O", 0.0234, 0.6675, 0.5948], ["O", 0.6968, 0.6645, 0.8773], ["O", 0.785, 0.0207, 0.6108], ["Be", 0.6431, 0.0454, 0.1588], ["Be", 0.6395, 0.0389, 0.5909], ["Ba", 0.894, 0.8696, 0.1838], ["O", 0.4568, 0.8607, 0.8197], ["Be", 0.7855, 0.6486, 0.7672], ["Be", 0.1715, 0.7873, 0.0212], ["Be", 0.2395, 0.5599, 0.8295], ["O", 0.1428, 0.7226, 0.3839], ["Be", 0.907, 0.2385, 0.8294], ["Be", 0.9764, 0.5586, 0.2654], ["Be", 0.7199, 0.2412, 0.952], ["Be", 0.9115, 0.4311, 0.0483], ["Be", 0.9609, 0.1317, 0.3104], ["Be", 0.2494, 0.6427, 0.4095], ["Be", 0.8149, 0.2927, 0.3942], ["O", 0.8074, 0.4843, 0.9713], ["Be", 0.9898, 0.6453, 0.0724], ["O", 0.2754, 0.2206, 0.2237], ["Be", 0.6183, 0.8422, 0.3297], ["Be", 0.7778, 0.0407, 0.7441], ["O", 0.1305, 0.9755, 0.5468], ["O", 0.2011, 0.5519, 0.4944], ["O", 0.6583, 0.321, 0.0701], ["O", 0.0614, 0.7267, 0.9735], ["Be", 0.0711, 0.617, 0.4795], ["O", 0.7164, 0.3545, 0.3247], ["Be", 0.8469, 0.1671, 0.1079], ["Be", 0.12, 0.396, 0.7579], ["O", 0.7545, 0.6904, 0.6374], ["Be", 0.1514, 0.4889, 0.0618], ["O", 0.9017, 0.2971, 0.0909], ["Be", 0.7891, 0.0989, 0.494], ["Be", 0.3953, 0.9702, 0.3016], ["O", 0.8635, 0.053, 0.3838], ["O", 0.6528, 0.0776, 0.4437], ["O", 0.4646, 0.6406, 0.9272], ["O", 0.5076, 0.3152, 0.2186], ["O", 0.5964, 0.1951, 0.8913], ["O", 0.1339, 0.373, 0.6246], ["O", 0.033, 0.6584, 0.1983], ["Be", 0.5189, 0.3296, 0.0879], ["O", 0.794, 0.302, 0.8527], ["Be", 0.2332, 0.4577, 0.5844], ["Be", 0.66, 0.2839, 0.2183], ["O", 0.5674, 0.7285, 0.2642], ["O", 0.26, 0.5287, 0.9845], ["Be", 0.4854, 0.4047, 0.3181], ["Be", 0.3301, 0.7991, 0.1105], ["Be", 0.5214, 0.3373, 0.8884], ["O", 0.6894, 0.8195, 0.4505], ["Ba", 0.5941, 0.8013, 0.0332], ["Ba", 0.3081, 0.8152, 0.6158], ["Be", 0.0932, 0.2359, 0.9327], ["Be", 0.4913, 0.6278, 0.4291], ["Be", 0.1591, 0.0139, 0.4261], ["O", 0.4677, 0.303, 0.7679], ["O", 0.5816, 0.0239, 0.0451], ["O", 0.2046, 0.2861, 0.9975], ["Ba", 0.9139, 0.8502, 0.5323], ["Be", 0.8993, 0.3453, 0.2136], ["Ba", 0.1483, 0.3526, 0.3796], ["O", 0.0244, 0.5187, 0.0106], ["O", 0.8506, 0.6783, 0.0677], ["O", 0.7971, 0.2387, 0.516], ["Be", 0.298, 0.3844, 0.9438], ["Be", 0.371, 0.6059, 0.0198], ["O", 0.2963, 0.8094, 0.9771], ["Be", 0.6374, 0.6063, 0.2607], ["Be", 0.735, 0.0562, 0.3223], ["O", 0.6103, 0.4512, 0.8932], ["O", 0.4927, 0.9107, 0.3938], ["O", 0.6704, 0.9859, 0.8185], ["O", 0.9733, 0.5508, 0.3967], ["O", 0.2705, 0.4151, 0.8083], ["O", 0.5547, 0.9306, 0.6187], ["O", 0.2548, 0.9805, 0.3325], ["Be", 0.5642, 0.2101, 0.7597], ["Be", 0.9548, 0.7944, 0.9074], ["O", 0.2902, 0.6775, 0.7832], ["Be", 0.3708, 0.3793, 0.7233], ["O", 0.0373, 0.1165, 0.9658], ["O", 0.5286, 0.7042, 0.5316], ["Be", 0.4489, 0.3636, 0.5131], ["Be", 0.664, 0.2562, 0.5626], ["O", 0.6604, 0.552, 0.1295], ["O", 0.039, 0.2945, 0.8228], ["Be", 0.22, 0.3057, 0.1324], ["Be", 0.7902, 0.6185, 0.9646], ["Be", 0.7603, 0.4322, 0.8435], ["Be", 0.5351, 0.044, 0.3923], ["Be", 0.7708, 0.5518, 0.6162], ["O", 0.6814, 0.9435, 0.2472], ["O", 0.714, 0.1522, 0.214], ["Be", 0.6794, 0.4542, 0.0316], ["Ba", 0.0245, 0.168, 0.6122], ["O", 0.364, 0.421, 0.5989], ["Be", 0.667, 0.7187, 0.5408], ["Be", 0.2366, 0.9331, 0.2018], ["Be", 0.6573, 0.0656, 0.9351], ["Be", 0.0138, 0.6269, 0.7154], ["Be", 0.4036, 0.2306, 0.2893], ["O", 0.167, 0.4216, 0.1735], ["O", 0.1821, 0.8109, 0.159], ["O", 0.93, 0.2746, 0.3232], ["Be", 0.657, 0.4352, 0.4291], ["O", 0.6137, 0.1629, 0.6491], ["Be", 0.5794, 0.5839, 0.8845], ["O", 0.5853, 0.3558, 0.5199], ["Be", 0.5561, 0.8519, 0.5058], ["O", 0.3734, 0.6589, 0.3672], ["Be", 0.1997, 0.1063, 0.2602], ["O", 0.8918, 0.1035, 0.7924], ["O", 0.9256, 0.6864, 0.8184], ["O", 0.4278, 0.3444, 0.993], ["O", 0.7879, 0.1167, 0.9922], ["O", 0.453, 0.1031, 0.3091], ["Be", 0.7945, 0.5826, 0.1687], ["O", 0.5555, 0.5194, 0.3579], ["O", 0.9473, 0.0907, 0.1743], ["Ba", 0.3667, 0.0712, 0.9928], ["O", 0.0966, 0.1191, 0.3583], ["Be", 0.0549, 0.0826, 0.0916], ["Be", 0.1305, 0.7287, 0.254], ["O", 0.0939, 0.5431, 0.7919], ["O", 0.1718, 0.0386, 0.1405], ["Be", 0.4351, 0.6946, 0.2532], ["Be", 0.0316, 0.6, 0.8971], ["O", 0.7771, 0.6329, 0.2948], ["O", 0.3816, 0.6736, 0.1354], ["Be", 0.913, 0.0488, 0.9221]]}, "run_times": ["r²SCAN and HSE06 on the channel's crystal in our DFT code (8 atoms): 8 s on 16 vCPUs (Intel Xeon).", "melt, quench and vibrations of the glass with PET-MAD, 6 runs (142 atoms): 3,108 to 4,304 s each on 4 vCPUs (AMD EPYC).", "r²SCAN relaxation of the glass in our DFT code, 6 runs (142 atoms): 207 to 652 s each on 16 vCPUs (Intel Xeon).", "levels of the glass in our DFT code, once with HSE06 and twice with dielectric-dependent PBE0, 6 runs (142 atoms): 235 to 383 s each on 16 vCPUs (Intel Xeon).", "melt and quench of the insulator on the channel with PET-MAD, 10 runs (312 atoms): 708 to 2,829 s each on 16 vCPUs (AMD EPYC, Intel Xeon).", "r²SCAN relaxation of the stack in our DFT code, 10 runs (408 atoms): 236 to 445 s each on 16 vCPUs (Intel Xeon)."]}